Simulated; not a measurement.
{"formula": "C16H16O3", "space_group": "P-1", "property": "electric field gradients and quadrupole couplings", "method": {"name": "r²SCAN+rVV10", "program": "dft", "known_error": "In our tests on 74 crystals, 83 quadrupole couplings of various elements lay typically 10% from the measured ones, and within 25% four times in five, though small ones can be far off."}, "notes": ["The gradients are for atoms at rest. Vzz is the tensor's principal value of largest size. A coupling is the size of eQVzz/h, for the isotope's tabulated quadrupole moment Q (Stone, IAEA, INDC(NDS)-0833, 2021). A site's number counts its element's sites in the structure's order.", "Our tests had no ²H. Where water or a CH₃, NH₃ or NH₄ group turns, a measured coupling is an average, and can be far smaller.", "The remaining notes are on the crystal's structure and ground state.", "In a crystal of molecules, the gap in r²SCAN+rVV10 was typically 35 to 45% narrower than by G₀W₀ in our tests."], "caution": "Some of these results are doubtful; see the notes after them.", "structure": {"cell": {"a": 7.57, "b": 7.759, "c": 11.144, "alpha": 101.69, "beta": 97.16, "gamma": 95.8}, "sites": [["C", "2i", -0.0271, 0.2291, 0.4393], ["C", "2i", -0.0127, 0.3391, 0.3471], ["C", "2i", 0.0377, 0.4156, 0.2708], ["C", "2i", 0.0871, 0.1418, 0.8172], ["C", "2i", 0.1425, 0.4744, 0.1806], ["C", "2i", 0.1308, 0.133, 0.4375], ["C", "2i", 0.2136, 0.2027, 0.0301], ["C", "2i", 0.2526, 0.324, 0.1443], ["C", "2i", 0.2692, 0.0344, 0.0158], ["C", "2i", 0.2679, 0.0756, 0.4134], ["C", "2i", 0.3367, 0.6881, 1], ["C", "2i", 0.3508, 0.981, 0.1193], ["C", "2i", 0.3581, 0.2736, 0.24], ["C", "2i", 0.3962, 0.1002, 0.2343], ["C", "2i", 0.4299, 0.0417, 0.3564], ["C", "2i", 0.4509, 0.4712, 0.6547], ["H", "2i", -0.0293, 0.3117, 0.5312], ["H", "2i", 0.0139, 0.2112, 0.7557], ["H", "2i", 0.0061, 0.0173, 0.8179], ["H", "2i", 0.0579, 0.4961, 0.0999], ["H", "2i", 0.151, 0.8641, 0.5824], ["H", "2i", 0.2148, 0.1152, 0.7853], ["H", "2i", 0.1921, 0.6774, 0.9709], ["H", "2i", 0.2253, 0.6013, 0.2228], ["H", "2i", 0.2419, 0.9434, 0.9267], ["H", "2i", 0.3292, 0.53, 0.6739], ["H", "2i", 0.3714, 0.5615, 0.0166], ["H", "2i", 0.4085, 0.7261, 0.9283], ["H", "2i", 0.4252, 0.3821, 0.5638], ["H", "2i", 0.4518, 0.9025, 0.341], ["H", "2i", 0.4518, 0.8808, 0.5827], ["H", "2i", 0.4902, 0.3991, 0.7266], ["O", "2i", 0.1182, 0.2579, 0.9366], ["O", "2i", 0.3892, 0.8128, 0.1153], ["O", "2i", 0.4079, 0.3934, 0.3506]], "relaxed_in": "r²SCAN+rVV10", "starting_structure": "a measured one from the Crystallography Open Database"}, "values": {"sites": {"C1": {"Vzz_1e21_V_per_m2": 1.89, "asymmetry": 0.78}, "C2": {"Vzz_1e21_V_per_m2": -2.3, "asymmetry": 0.22}, "C3": {"Vzz_1e21_V_per_m2": -2.42, "asymmetry": 0.14}, "C4": {"Vzz_1e21_V_per_m2": 4.55, "asymmetry": 0.06}, "C5": {"Vzz_1e21_V_per_m2": 1.74, "asymmetry": 0.74}, "C6": {"Vzz_1e21_V_per_m2": -2.29, "asymmetry": 0.23}, "C7": {"Vzz_1e21_V_per_m2": -3.31, "asymmetry": 0.28}, "C8": {"Vzz_1e21_V_per_m2": 1.08, "asymmetry": 0.94}, "C9": {"Vzz_1e21_V_per_m2": 0.72, "asymmetry": 0.57}, "C10": {"Vzz_1e21_V_per_m2": -2.34, "asymmetry": 0.24}, "C11": {"Vzz_1e21_V_per_m2": 4.64, "asymmetry": 0.04}, "C12": {"Vzz_1e21_V_per_m2": -3.27, "asymmetry": 0.25}, "C13": {"Vzz_1e21_V_per_m2": -3.33, "asymmetry": 0.51}, "C14": {"Vzz_1e21_V_per_m2": -1.0, "asymmetry": 0.95}, "C15": {"Vzz_1e21_V_per_m2": 1.66, "asymmetry": 0.68}, "C16": {"Vzz_1e21_V_per_m2": 4.76, "asymmetry": 0.15}, "H1": {"Vzz_1e21_V_per_m2": 2.64, "asymmetry": 0.03, "isotope": "2H", "quadrupole_coupling_size_MHz": 0.182, "highest_NQR_line_MHz": 0.138}, "H2": {"Vzz_1e21_V_per_m2": 2.81, "asymmetry": 0.09, "isotope": "2H", "quadrupole_coupling_size_MHz": 0.194, "highest_NQR_line_MHz": 0.15}, "H3": {"Vzz_1e21_V_per_m2": 2.66, "asymmetry": 0.08, "isotope": "2H", "quadrupole_coupling_size_MHz": 0.184, "highest_NQR_line_MHz": 0.141}, "H4": {"Vzz_1e21_V_per_m2": 2.76, "asymmetry": 0.03, "isotope": "2H", "quadrupole_coupling_size_MHz": 0.19, "highest_NQR_line_MHz": 0.144}, "H5": {"Vzz_1e21_V_per_m2": 2.72, "asymmetry": 0.03, "isotope": "2H", "quadrupole_coupling_size_MHz": 0.188, "highest_NQR_line_MHz": 0.143}, "H6": {"Vzz_1e21_V_per_m2": 2.67, "asymmetry": 0.08, "isotope": "2H", "quadrupole_coupling_size_MHz": 0.185, "highest_NQR_line_MHz": 0.142}, "H7": {"Vzz_1e21_V_per_m2": 2.71, "asymmetry": 0.07, "isotope": "2H", "quadrupole_coupling_size_MHz": 0.187, "highest_NQR_line_MHz": 0.144}, "H8": {"Vzz_1e21_V_per_m2": 2.71, "asymmetry": 0.04, "isotope": "2H", "quadrupole_coupling_size_MHz": 0.188, "highest_NQR_line_MHz": 0.142}, "H9": {"Vzz_1e21_V_per_m2": 2.95, "asymmetry": 0.13, "isotope": "2H", "quadrupole_coupling_size_MHz": 0.204, "highest_NQR_line_MHz": 0.159}, "H10": {"Vzz_1e21_V_per_m2": 2.63, "asymmetry": 0.09, "isotope": "2H", "quadrupole_coupling_size_MHz": 0.182, "highest_NQR_line_MHz": 0.141}, "H11": {"Vzz_1e21_V_per_m2": 2.77, "asymmetry": 0.08, "isotope": "2H", "quadrupole_coupling_size_MHz": 0.192, "highest_NQR_line_MHz": 0.148}, "H12": {"Vzz_1e21_V_per_m2": 2.69, "asymmetry": 0.08, "isotope": "2H", "quadrupole_coupling_size_MHz": 0.186, "highest_NQR_line_MHz": 0.143}, "H13": {"Vzz_1e21_V_per_m2": 2.71, "asymmetry": 0.08, "isotope": "2H", "quadrupole_coupling_size_MHz": 0.187, "highest_NQR_line_MHz": 0.144}, "H14": {"Vzz_1e21_V_per_m2": 2.76, "asymmetry": 0.03, "isotope": "2H", "quadrupole_coupling_size_MHz": 0.191, "highest_NQR_line_MHz": 0.145}, "H15": {"Vzz_1e21_V_per_m2": 2.75, "asymmetry": 0.04, "isotope": "2H", "quadrupole_coupling_size_MHz": 0.19, "highest_NQR_line_MHz": 0.144}, "H16": {"Vzz_1e21_V_per_m2": 2.67, "asymmetry": 0.1, "isotope": "2H", "quadrupole_coupling_size_MHz": 0.184, "highest_NQR_line_MHz": 0.143}, "O1": {"Vzz_1e21_V_per_m2": 17.4, "asymmetry": 0.71, "Vzz_axis": "at 31° to its shortest bond (to C)", "isotope": "17O", "quadrupole_coupling_size_MHz": 10.7, "highest_NQR_line_MHz": 2.98}, "O2": {"Vzz_1e21_V_per_m2": 17.3, "asymmetry": 0.71, "Vzz_axis": "at 31° to its shortest bond (to C)", "isotope": "17O", "quadrupole_coupling_size_MHz": 10.7, "highest_NQR_line_MHz": 2.97}, "O3": {"Vzz_1e21_V_per_m2": -19.4, "asymmetry": 0.9, "Vzz_axis": "at 90° to its shortest bond (to C)", "isotope": "17O", "quadrupole_coupling_size_MHz": 12.0, "highest_NQR_line_MHz": 3.23}}}, "ground_state": {"method": "r²SCAN+rVV10", "program": "dft", "energy_above_hull_meV_per_atom": 347, "magnetic_order": "none"}, "notes_on_the_results": {"notes": ["By Löwdin's projections, O1's p orbital along the axis of Vzz holds 1.25 electrons, and the two across it 1.73 each on average; O2's p orbital along the axis of Vzz holds 1.25 electrons, and the two across it 1.73 each on average; O3's p orbital along the axis of Vzz holds 1.89 electrons, and the two across it 1.42 each on average. These counts move charge from anions to cations, so they compare only between sites with like neighbours, and to about 0.03 electron. In our tests such counts followed large changes of a gradient, but not always those of about 10%.", "Where the asymmetry is near 1, Vzz's sign and axis say little.", "The remaining notes are on the crystal's structure and ground state.", "Its volume ends 7% smaller than in the measured structure from which it began. The calculation leaves out thermal and zero-point expansion."]}, "run_times": {"this_property": ["r²SCAN+rVV10 single point with electric field gradients (70 atoms, 72 k-points): 30 s on 16 vCPUs (AMD EPYC).", "r²SCAN+rVV10 single point (70 atoms, 72 k-points): 45 s on 16 vCPUs (AMD EPYC).", "Together these used 20 vCPU-minutes."]}}